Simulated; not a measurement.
{"formula": "CaNb2O6", "space_group": "Pbcn", "property": "the electronic and static permittivities, Born charges and optical vibrations at Γ", "method": {"name": "the dielectric response, starting from the crystal as relaxed in r²SCAN+D4", "program": "our DFT code", "run_in": "r²SCAN+D4", "as_run": ["Our DFT code calculated the response to a field by perturbation theory in r²SCAN, and the vibrations at Γ from displacements in r²SCAN+D4, for the relaxed crystal."], "by_quantity": ["birefringence: r²SCAN, of the electrons alone, at long wavelengths; in size", "electronic permittivity: r²SCAN", "refractive index: r²SCAN, of the electrons alone, at long wavelengths"], "in_general": "Perturbation theory gives the electronic permittivity and, except in most magnets, the Born charges. Where it can't take the ground state's functional, another stands in. Harmonic vibrations give the ions' part. Against measurements, r²SCAN's electronic permittivity was typically 5% off (HSE06's 2%), at worst 31% high or 66% low, and the top frequency 3%. Across 120 crystals, r²SCAN's static permittivity was typically 4% off below 20, and 21% above. Our DFT code gives the electrons' response and force constants. A repeat uses VASP. Our own scripts take slopes where runs give only forces or Berry phases, impose symmetry and sum rules, find the modes, and apply Gonze and Lee's formulas."}, "notes": ["Our DFT code calculated the response to a field by perturbation theory in r²SCAN, and the vibrations at Γ from displacements in r²SCAN+D4, for the relaxed crystal."], "structure": {"cell": {"a": 14.973, "b": 5.752, "c": 5.207}, "sites": [["Ca", "4c", 0, 0.2238, 0.25], ["Nb", "8d", 0.1649, 0.3129, 0.6994], ["O", "8d", 0.0884, 0.0962, 0.5935], ["O", "8d", 0.099, 0.4314, 0.9888], ["O", "8d", 0.2428, 0.3609, 0.3753]], "relaxed_in": "r²SCAN+D4", "starting_structure": "a measured one from the Crystallography Open Database"}, "values": {"electronic_permittivity": "4.39 (in r²SCAN)", "static_permittivity": 18.7, "refractive_index": "2.095 (in r²SCAN)", "birefringence": "0.119 (in r²SCAN)", "lowest_optical_vibration_at_Γ_in_cm⁻¹": 60, "highest_vibration_at_Γ_without_the_longitudinal_shift_in_cm⁻¹": 911, "highest_vibration_at_Γ_with_the_longitudinal_shift_in_cm⁻¹": 911}, "notes_on_the_results": {"notes": ["Electronic permittivity ε∞, with the ions held: 4.21 along a, 4.25 along b and 4.71 along c, with a mean of 4.39. Well below the gap and above the vibrations, the mean gives a refractive index of 2.095, and the birefringence is 0.119.", "Born charges in e, as means over directions: Ca +2.90 (principal values +2.48, +2.50 and +3.74), Nb +5.67 (principal values +4.58, +5.78 and +6.65), O1 −2.09 (principal values −3.72, −1.47 and −1.10), O2 −2.53 (principal values −4.13, −2.13 and −1.32), O3 −2.50 (principal values −4.47, −2.19 and −0.84).", "Static permittivity, with the ions free and the cell held: 17.5 along a, 15.9 along b and 22.7 along c, with a mean of 18.7. Of the 14.3 that the ions add to the mean, 2.05 comes from the vibration at 248 cm⁻¹ (kinetic energy 49% O and 44% Nb), 1.70 from that at 255 cm⁻¹ (59% O and 36% Ca) and 1.44 from that at 132 cm⁻¹ (56% O and 39% Ca). The lowest vibration that adds 0.1 or more is at 108 cm⁻¹ (46% O, 35% Nb and 19% Ca), and adds 0.49. The polar vibrations' mean frequency, weighted by what each adds and taken over inverse squares, is 218 cm⁻¹.", "Optical vibrations at Γ, without the longitudinal shift, run from 60 to 911 cm⁻¹, and number 105. The lowest one's kinetic energy is 65% Nb and 33% O, and the highest one's 85% O and 15% Nb. With the field that a long polar wave brings, the polar vibrations reach 909 cm⁻¹ at most, so the highest frequency is still the 911 of one that isn't polar."]}, "run_times": {"this_calculation": ["Our DFT code, r²SCAN+D4 finite-difference Γ-point phonons with their ground state (36 atoms, 24 k-points): 5.7 min on 16 vCPUs (AMD EPYC).", "Our DFT code, r²SCAN DFPT permittivity and Born charges with their ground state (36 atoms, 24 k-points, 96-point k-mesh for the field's response in a reduced basis): 7.8 min on 16 vCPUs (Intel Xeon).", "Together these used 3.6 vCPU-hours."]}}